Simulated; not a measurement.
{"formula": "InAlP2", "space_group": "P-4m2", "property": "a dopant's or impurity's charge states, levels and formation energy", "of": {"defect": "Ge on Al's site"}, "series": ["Guests on Al's site in InAlP2 (P-4m2)", "Ge on Al's site in different crystals"], "results": {"r²SCAN": {"method": {"name": "r²SCAN supercell at one k-point, searched from several starting structures in PBEsol, corrected for its size, and set against HSE06's band edges, with the energies of the states that are stable or nearly so from a larger supercell of 96 atoms", "program": "VASP 6.6.1 for the supercells and the alignment of the band edges, and our DFT code for the host's permittivities, gap in HSE06 and competing phases, with our own scripts for the search, the relaxations and the size correction", "known_error": "As it's run here, 16 levels of single donors were 0.12 eV from measured ones on average, or 39% of their mean depth. It gave no value for 4 more, which may be the harder ones. The tests of the method as it's run here weren't blind: the calculation, and our rules for which values count, were refined after results on those cases had been seen, though nothing was fitted to them. With earlier builds and no larger supercell, a blind test missed our pass mark on 20 donors, whose depths were 0.15 eV from measured ones on average (75% of the mean depth). Formation energies were checked only for 8 interstitial 3d metals in Si, and were 0.43 eV (16%) from measured ones on average, and mostly too low.", "formation_energies": "They are VASP's, all lowered by 0.01 eV, which is our DFT code's difference from it on single points at a charge of +1, each with its own elements. That is because VASP's PAW files here are lighter."}, "values": {"host_band_gap_in_HSE06_eV": 2.27, "stable_charges": null, "transition_levels": [{"charges": "+1/0", "above_valence_band_eV": null, "below_conduction_band_eV": null}, {"charges": "0/-1", "above_valence_band_eV": null, "below_conduction_band_eV": null}], "formation_energy_with_fermi_level_at_valence_band_top_eV": {"+1": -0.83, "0": null, "-1": 3.11}, "formation_energy_with_fermi_level_in_mid_gap_eV": null, "growth_for_these_energies": {"favours_the_defect": "most", "chemical_potentials_from_elements_at_0_K_eV": {"Ge": 0.0, "Al": -1.45}, "in_equilibrium_with": ["the phases into which the crystal would decompose, in its place", "solid GeP from the Materials Project", "solid AlP from the Materials Project"]}, "unpaired_electrons": {"+1": 0, "0": 1, "-1": 0}}, "bader_charges": {"method": "Bader's partition of r²SCAN's density in our DFT code, on VASP's structures and spins, in units of e. They are usually much smaller than formal charges.", "by_the_cell's_charge": {"+1": {"guest": 0.8, "atom_that_it_replaces": 2.2, "nearest_neighbours": [{"element": "P", "count": 4, "mean_charge": -1.13, "in_the_perfect_crystal": -1.59}]}, "−1": {"guest": 0.57, "atom_that_it_replaces": 2.2, "nearest_neighbours": [{"element": "P", "count": 4, "mean_charge": -1.27, "in_the_perfect_crystal": -1.59}]}}}, "second_code": {"method": "Our DFT code repeated the stable states in r²SCAN as single points on VASP's structures and spins, with its own PAW files and its own energies of the elements. It then searched each for a lower electronic state, with the spin free and the atoms held. The structures, the band edges, any change in a larger supercell and any hydrogen-like estimate are taken from the first calculation, so those aren't checked. For a localised carrier only the closed shell at its structure was repeated, since its energy is taken from that.", "search_by_charge": {"+1": "It found no state more than 0.05 eV lower.", "−1": "It found no state more than 0.05 eV lower."}}}, "HSE06": {"method": {"name": "HSE06 supercell at one k-point, with the atoms relaxed from where r²SCAN left them after a search in PBEsol, and corrected for its size, with r²SCAN's changes of energy in a larger supercell of 96 atoms", "program": "Our DFT code, after the semilocal runs in VASP 6.6.1, with our own scripts for the search, the relaxations and the size correction", "known_error": "As it's run here, 19 levels of single donors were 0.10 eV from measured ones on average, or 32% of their mean depth. It gave no value for 1 more, which may be the harder ones. The tests of the method as it's run here weren't blind: the calculation, and our rules for which values count, were refined after results on those cases had been seen, though nothing was fitted to them. With an earlier build of VASP, no larger supercell and the atoms held, a blind test missed our pass mark on 20 donors, whose depths were 0.13 eV from measured ones on average (59% of the mean depth)."}, "values": {"host_band_gap_eV": 2.27, "stable_charges": [1, 0, -1], "transition_levels": [{"charges": "+1/0", "above_valence_band_eV": 1.92, "below_conduction_band_eV": 0.35}, {"charges": "0/-1", "above_valence_band_eV": 2.09, "below_conduction_band_eV": 0.17}]}}, "DD-RSH-CAM": {"method": {"name": "DD-RSH-CAM supercell at one k-point, with the atoms relaxed from where r²SCAN left them after a search in PBEsol, and corrected for its size, with r²SCAN's changes of energy in a larger supercell of 96 atoms", "program": "Our DFT code, after the semilocal runs in VASP 6.6.1, with our own scripts for the search, the relaxations and the size correction", "known_error": "As it's run here, 20 levels of single donors were 0.15 eV from measured ones on average, or 50% of their mean depth, and mostly too deep. The tests of the method as it's run here weren't blind: the calculation, and our rules for which values count, were refined after results on those cases had been seen, though nothing was fitted to them. With an earlier build of VASP, no larger supercell and the atoms held, a blind test missed our pass mark on 17 donors, whose depths were 0.19 eV from measured ones on average (79% of the mean depth)."}, "values": {"host_band_gap_eV": 2.38, "stable_charges": [1, 0, -1], "transition_levels": [{"charges": "+1/0", "above_valence_band_eV": 2.0, "below_conduction_band_eV": 0.37}, {"charges": "0/-1", "above_valence_band_eV": 2.19, "below_conduction_band_eV": 0.18}], "capture_of_a_carrier": {"charge_before": 0, "captures": "hole", "zero_phonon_line_eV": 2.0, "relaxation_energy_eV": 0.29, "mean_phonon_energy_meV": 38, "huang_rhys_factor": 7.8, "classical_barrier_to_nonradiative_capture_eV": 2.49, "emission_peak_if_radiative_eV": 1.71, "emission_width_at_300_K_eV": 0.31}}}}, "formation_energy_from_the_elements_in_mid_gap": {"about": "The guest comes from its element at 0 K, and any atom that it replaces returns to its own, so no compound limits their chemical potentials. The Fermi level is in the middle of HSE06's gap, and each method has its own lowest charge there. The elements have r²SCAN's structures and magnetic orders in each method, but for weak moments and moves worth under 0.05 eV, and any change that r²SCAN found in a larger supercell is added in each. Unless it's noted otherwise, the r²SCAN and rev-vdW-DF2 values are VASP's, shifted by our DFT code's difference from it on single points in r²SCAN. The HSE06 value comes from the same code and supercells as its levels, with no dispersion forces. The rev-vdW-DF2 value comes from single points in VASP on r²SCAN's structures and spins, at each charge within 0.5 eV of the lowest in r²SCAN. HSE06's and rev-vdW-DF2's formation energies haven't been checked against measurements.", "r²SCAN": {"no_value": "It isn't settled in this method."}, "HSE06": {"program": "our DFT code", "charge": 1, "energy_eV": 1.71, "by_charge_with_fermi_level_at_valence_band_top_eV": {"+1": 0.58, "0": 2.5, "−1": 4.59}}, "rev-vdW-DF2": {"no_value": "It isn't settled in this method."}}, "explaining_quantities": {"about": "These are for the first supercell, and the charges that came out stable, except those whose energy is only an estimate. Each functional relaxes from the last one's structure, and stops once it's predicted to gain under 8 meV more (16 in r²SCAN, after its first step), so distances may be a few hundredths of an Å off its own minimum, or still the last one's. One k-point can split bonds that should be equal, by as much as 6% for a soft centre in a narrow gap, and so a splitting of that size doesn't show a real distortion. A guest's move off its site may be false too. Orbitals are Kohn–Sham ones at the supercell's one k-point, which misses the band edges, and count from that functional's own valence-band top with no correction for the cell's charge, so they aren't transition levels. The nearest atoms needn't all be bonded.", "host_band_edges_on_r²SCAN's_structure_with_the_mean_potentials_aligned": {"r²SCAN": {"valence_band_top_eV": 0.0, "conduction_band_bottom_eV": 1.92}, "HSE06": {"valence_band_top_eV": -0.27, "conduction_band_bottom_eV": 2.0}}, "host_static_permittivity_in_r²SCAN_principal_values": [10.9, 10.9, 11.0], "r²SCAN": {"moments_and_shares": "within VASP's atomic spheres", "nearest_atoms_of_the_replaced_atom_Å": {"P": [2.39, 2.39, 2.39, 2.39]}, "by_charge": {"+1": {"is_settled": false, "no_atom_moved_in_this_functional": true, "nearest_atoms_Å": {"P": [2.38, 2.38, 2.38, 2.38]}, "guest_off_its_site_Å": 0.01, "largest_move_of_a_host_atom_Å": 0.04, "the_cell's_moment_μB": 0, "highest_filled_orbital": {"eV": -0.43, "percent_on_the_guest": 0}, "lowest_empty_orbital": {"eV": 1.77, "percent_on_the_guest": 31}}, "0": {"is_settled": false, "nearest_atoms_Å": {"P": [2.44, 2.44, 2.46, 2.47]}, "guest_off_its_site_Å": 0.07, "largest_move_of_a_host_atom_Å": 0.12, "percent_of_the_trapped_carrier_on_the_guest": 31}, "-1": {"is_settled": false, "nearest_atoms_Å": {"P": [2.51, 2.52, 2.58, 2.58]}, "guest_off_its_site_Å": 0.2, "largest_move_of_a_host_atom_Å": 0.31, "the_cell's_moment_μB": 0, "highest_filled_orbital": {"eV": 1.46, "percent_on_the_guest": 29}, "lowest_empty_orbital": {"eV": 2.14, "percent_on_the_guest": 12}}}}, "HSE06": {"moments_and_shares": "Hirshfeld's and Voronoi's, in our DFT code", "nearest_atoms_of_the_replaced_atom_Å": {"P": [2.39, 2.39, 2.39, 2.39]}, "by_charge": {"+1": {"nearest_atoms_Å": {"P": [2.37, 2.37, 2.37, 2.37]}, "guest_off_its_site_Å": 0.0, "largest_move_of_a_host_atom_Å": 0.04, "the_cell's_moment_μB": 0, "highest_filled_orbital": {"eV": -0.47, "percent_on_the_guest": 0}, "lowest_empty_orbital": {"eV": 2.28, "percent_on_the_guest": 14}}, "0": {"no_atom_moved_in_this_functional": true, "nearest_atoms_Å": {"P": [2.44, 2.45, 2.45, 2.45]}, "guest_off_its_site_Å": 0.05, "largest_move_of_a_host_atom_Å": 0.09, "the_cell's_moment_μB": 1, "moment_on_the_guest_μB": 0.16, "highest_filled_orbital": {"eV": 1.64, "percent_on_the_guest": 16}, "lowest_empty_orbital": {"eV": 2.31, "percent_on_the_guest": 15}}, "-1": {"nearest_atoms_Å": {"P": [2.51, 2.52, 2.58, 2.59]}, "guest_off_its_site_Å": 0.2, "largest_move_of_a_host_atom_Å": 0.32, "the_cell's_moment_μB": 0, "highest_filled_orbital": {"eV": 1.54, "percent_on_the_guest": 17}, "lowest_empty_orbital": {"eV": 2.53, "percent_on_the_guest": 6}}}}, "DD-RSH-CAM": {"moments_and_shares": "Hirshfeld's and Voronoi's, in our DFT code", "nearest_atoms_of_the_replaced_atom_Å": {"P": [2.39, 2.39, 2.39, 2.39]}, "by_charge": {"+1": {"no_atom_moved_in_this_functional": true, "nearest_atoms_Å": {"P": [2.37, 2.38, 2.38, 2.38]}, "guest_off_its_site_Å": 0.01, "largest_move_of_a_host_atom_Å": 0.04, "the_cell's_moment_μB": 0, "highest_filled_orbital": {"eV": -0.47, "percent_on_the_guest": 0}, "lowest_empty_orbital": {"eV": 2.42, "percent_on_the_guest": 14}}, "0": {"nearest_atoms_Å": {"P": [2.44, 2.44, 2.45, 2.45]}, "guest_off_its_site_Å": 0.07, "largest_move_of_a_host_atom_Å": 0.11, "the_cell's_moment_μB": 1, "moment_on_the_guest_μB": 0.16, "highest_filled_orbital": {"eV": 1.62, "percent_on_the_guest": 16}, "lowest_empty_orbital": {"eV": 2.48, "percent_on_the_guest": 15}}, "-1": {"nearest_atoms_Å": {"P": [2.51, 2.51, 2.57, 2.58]}, "guest_off_its_site_Å": 0.22, "largest_move_of_a_host_atom_Å": 0.32, "the_cell's_moment_μB": 0, "highest_filled_orbital": {"eV": 1.55, "percent_on_the_guest": 16}, "lowest_empty_orbital": {"eV": 2.65, "percent_on_the_guest": 6}}}}}, "structure": {"host": {"relaxed_in": "r²SCAN", "relaxed_by": "our DFT code", "cell": {"a": 4.016, "c": 5.694}, "sites": [["In", "1a", 0, 0, 0], ["Al", "1c", 0.5, 0.5, 0.5], ["P", "2g", 0, 0.5, 0.2724]], "starting_structure": "a calculated one, made by putting other elements into a structure from the Materials Project or the Crystallography Open Database and relaxing it with the learned potential PET-OMat"}, "defect_in_r²SCAN": {"supercell_vectors_Å": [[-4.016, -8.033, -5.694], [4.016, -8.033, 5.694], [-8.033, 4.016, 5.694]], "the_16_nearest_atoms_from_the_guest_by_charge_Å": {"+1, not settled": [["P", 0.0, -1.99, 1.31], ["P", 1.99, 0.0, -1.3], ["P", -1.99, 0.0, -1.3], ["P", 0.0, 1.99, 1.31], ["Al", -4.01, 0.0, 0.04], ["Al", 4.02, -0.01, 0.03], ["Al", 0.01, 4.02, -0.02], ["Al", 0.0, -4.02, -0.03], ["In", 1.99, -2.04, -2.86], ["In", -1.98, -2.03, -2.87], ["In", 2.0, 2.04, -2.86], ["In", -1.99, 2.04, -2.86], ["In", -2.03, -2.0, 2.86], ["In", -2.03, 1.99, 2.87], ["In", 2.04, -1.98, 2.87], ["In", 2.04, 1.99, 2.87]], "0, not settled": [["P", -2.02, 0.0, -1.38], ["P", 2.01, 0.0, -1.38], ["P", 0.0, -2.12, 1.25], ["P", 0.0, 2.12, 1.26], ["In", -2.01, -2.03, 2.78], ["In", 2.01, 2.02, 2.79], ["In", 2.02, -2.02, 2.78], ["In", -2.01, 2.03, 2.78], ["Al", 4.01, 0.0, -0.06], ["Al", -4.02, 0.0, -0.06], ["In", -2.0, -2.02, -2.91], ["In", -1.99, 2.02, -2.91], ["Al", 0.0, 4.07, -0.06], ["Al", 0.01, -4.07, -0.06], ["In", 2.0, -2.02, -2.92], ["In", 2.01, 2.02, -2.92]], "-1, not settled": [["P", -0.01, 2.02, 1.49], ["P", 0.0, -2.02, 1.5], ["P", 2.32, 0.02, -1.12], ["P", -2.31, -0.01, -1.15], ["In", 2.06, -1.97, -2.61], ["In", 2.07, 2.01, -2.61], ["In", -2.06, 1.98, -2.64], ["In", -2.08, -1.99, -2.64], ["Al", 0.03, -4.0, 0.2], ["Al", -0.06, 4.01, 0.2], ["In", 2.0, 2.01, 3.02], ["In", 2.01, -2.0, 3.03], ["In", -2.0, -1.99, 3.05], ["In", -2.01, 2.01, 3.03], ["Al", -4.17, -0.01, 0.19], ["Al", 4.2, 0.02, 0.21]]}}}, "notes": {"on all the methods": ["Charges from +1 to −1 were calculated, in a supercell of 48 atoms whose images lie 10.6 Å apart. There, at one mean-value k-point, away from Γ, VASP relaxed 30 defect structures with PBEsol, and then, with r²SCAN, the best at each charge that the defect held. A relaxation stops, often at its first step in the second functional, once it is predicted to gain under 4 meV more in the first or 8 meV in the second (16 after its first step), and that gain is counted. One that runs out of steps may have up to 50 meV left. The size correction (after Kumagai and Oba) uses a static permittivity of 10.9 to 11.0 by axis. Of the structures in PBEsol, 20 began from random distortions, at charges of +1, 0 and −1. Where PBEsol left other forms near the best there, the lowest few were relaxed in r²SCAN too. That stage found no clearly lower state that is counted. Since the first supercell's size can decide between close structures, one more of them, at a charge of −1, was relaxed in r²SCAN in a larger one too. No clearly lower state came of that.", "Only the nearest neighbours are listed, so longer bonds may be left out.", "Every value leaves out spin–orbit coupling, which in r²SCAN narrows the host's gap by 0.05 eV (3%).", "The host was relaxed with its symmetry kept. On a coarser k-mesh that both codes took, VASP's gap with the supercell's PAW files differs from our DFT code's in HSE06 by +0.003 eV (+0.1%), and in DD-RSH-CAM by +0.011 eV (+0.5%).", "DD-RSH-CAM's share of exact exchange comes from the electronic permittivity in r²SCAN, and wasn't made self-consistent. Fitted to the screening in the random-phase approximation on r²SCAN's bands, its inverse range is 1.22 Å⁻¹.", "The search can still miss a lower structure. In 91 settled defects of a random sample, twelve further random starting structures at each charge that they held lowered the least energy at some Fermi level by over 0.1 eV in 11, in r²SCAN's first supercell. The median of those falls was 0.4 eV (17% of the gap), and the largest 1.9 eV. Counting unstable charges too, 27 of 424 states fell by over 0.1 eV. This record's values include no such further random structures.", "To scale any error here, 0.1 eV is 4.4% of this crystal's gap in HSE06. The tests and other runs of ours that the methods' notes cite mostly used earlier builds of the programs."], "on r²SCAN": ["Unless it is said below, a deep level stays put while those edges move, so its depth changes by that edge's shift.", "With r²SCAN, VASP also relaxed the states that are stable or nearly so in a larger supercell, of 96 atoms whose images lie 13.9 Å apart, and corrected them likewise. That changed their energies by −0.01 eV at +1, +0.06 eV at 0, +0.07 eV at 0 with the electron trapped and +0.05 eV at −1. The results include those changes, while the structures and the relaxation that follows a capture are the first cell's. Any other charge takes the change of the nearest one that was repeated without a trapped carrier. Counting from the valence-band top, the first cell alone gave (+1/0) at 1.59 eV. Not all of that is settled.", "The charges' crossing (+1/−1) lies 1.97 eV above the valence-band top.", "At a charge of +1, it has 4 P at 2.38 Å, where Al had 4 P at 2.39 Å. At a charge of −1, it has 4 P at 2.51 to 2.58 Å, where Al had 4 P at 2.39 Å. At a charge of 0 the defect has the localised electron. 31% of its orbital is on one Ge, with 43% in all on four P nearby. The Ge's 4 bonds to P, of 2.38 Å, lengthen by between 0.06 and 0.09 Å.", "These energies put the crystal 14 meV per atom above its competing phases of other formulas, which is within the functional's error, so it is taken as level with them, which narrows the chemical potentials' range or fixes them.", "The following capture's numbers are only for information, and aren't settled, since the energy of one of its two charges isn't. At a charge of 0 the defect can capture a hole from the valence-band top, which frees 1.68 eV. The atoms then move, by 1.9 amu^½ Å in mass-weighted distance, and give 0.31 eV to phonons, so the emission peaks at 1.36 eV. Of that relaxation, 0.05 eV is the correction for the cell's size, mostly for the ions' polarisation beyond it. The motion and its forces are only those within the cell. By the forces that set off that motion, the phonons' mean energy is 37 meV, and so the Huang–Rhys factor is 8.5. That makes the band 0.25 eV wide at half its height in the cold, and 0.32 eV at 300 K. The two states' parabolas cross 1.5 eV up, which is the classical barrier to capture without light. Any error in HSE06's gap passes into these energies.", "At a charge of 0 the electron is loosely trapped. In our tests such ones came out up to 1.1 eV deeper than in HSE06, so that charge's energy and levels aren't settled. That charge may be the lowest in mid-gap, so the energy there isn't settled.", "These numbers aren't settled, and are only for information. The charges that came out stable are +1, 0 and −1. With the Fermi level at the valence-band top, the formation energy came out at 0.85 eV at a charge of 0. A localised carrier's energy is from an orbital of the distorted cell without it, and moves with its band edge from r²SCAN to HSE06. Counted from the valence-band top, the runs put the level (+1/0) at 1.68 eV and the level (0/−1) at 2.26 eV. In mid-gap the formation energy came out at 0.31 eV.", "With the Fermi level less than 0.83 eV above the valence-band top its energy is below zero, so it would form until it had pushed the Fermi level back.", "The chemical potentials rest on energies at 0 K in r²SCAN, by our DFT code, of the elements, the host and any competing phases, each relaxed within its symmetry and searched for lower magnetic states in small cells. Those phases were picked from lists of known and predicted crystals by earlier calculations and learned potentials' estimates, so one may have been missed. Unmeasured cells that seem to be only the host with a little of the guest weren't counted.", "The formation energy depends only on the difference between the two chemical potentials, and other pairs may give the same."], "on HSE06": ["Our DFT code then relaxed the perfect cell and four of the defect's structures in HSE06, on the same lattice. The perfect cell's atoms hardly moved. The valence-band top and the gap of 2.27 eV are HSE06's by our DFT code for the crystal's own cell, whose atoms were relaxed likewise, but on a k-mesh and with its symmetry kept. That hardly changed the gap.", "At each structure's end our DFT code searched for a lower electronic state, with the net spin free. The atoms were held in that search, so it can miss a state that is lower only once they have moved. For the states that count it found none more than 0.03 eV lower.", "With r²SCAN, VASP also relaxed the states that are stable or nearly so in a larger supercell, of 96 atoms whose images lie 13.9 Å apart, and corrected them likewise. That changed their energies by −0.01 eV at +1, +0.07 eV at 0 and +0.05 eV at −1. HSE06 wasn't run in that cell, and its energies at those charges are given the same changes. Any other charge takes the change of the nearest one that was repeated without a trapped carrier. Where its own electron is spread and not trapped, that state takes the change of the one without it.", "Counting from the valence-band top, the study from r²SCAN's energies, in the same gap, has (+1/0) at 1.68 eV; (0/−1) unsettled at 2.26 eV. That study's energy at a charge of 0 isn't plain r²SCAN's, whose self-interaction tends to spread a carrier. The trapped electron's energy is taken from its orbital, as calculated in the same structure without that carrier. Not all of that study's levels are settled.", "At a charge of +1, it has 4 P at 2.37 Å, where Al had 4 P at 2.39 Å. At a charge of 0, with one unpaired electron and 60% of the atoms' spin on one Ge and four P, it has 4 P at 2.45 Å, where Al had 4 P at 2.39 Å. At a charge of −1, it has 4 P at 2.51 to 2.59 Å, where Al had 4 P at 2.39 Å.", "The defect's own relaxation in HSE06 gained 0.00 eV at +1, 0.00 eV at 0 and 0.01 eV at −1. With self-interaction taken out, the study in r²SCAN traps an electron 0.59 eV from the conduction-band bottom, at a charge of 0. Methods can differ by half an eV or more on such a carrier, even on one structure.", "Of that relaxation, 0.05 eV is the correction for the cell's size, mostly for the ions' polarisation beyond it. The motion and its forces are only those within the cell. By the forces that set off that motion, the phonons' mean energy is 38 meV, and so the Huang–Rhys factor is 7.3. That makes the band 0.24 eV wide at half its height in the cold, and 0.30 eV at 300 K. The two states' parabolas cross 2.4 eV up, which is the classical barrier to capture without light. Any error in HSE06's gap passes into these energies. Stiff modes rule the phonons' mean energy, so the Huang–Rhys factor is a lower bound. This hybrid's light, as it's calculated here, wasn't checked against measurement.", "The charge 0 is stable by only 0.08 eV, which is within this method's error, so it may not be stable at all."], "on DD-RSH-CAM": ["Our DFT code then relaxed the perfect cell and four of the defect's structures in DD-RSH-CAM, on the same lattice. The perfect cell's atoms moved by up to 0.01 Å, which gained 0.00 eV, and the defect's structures were given the same moves beforehand. The valence-band top and the gap of 2.38 eV are DD-RSH-CAM's by our DFT code for the crystal's own cell, whose atoms were relaxed likewise, but on a k-mesh and with its symmetry kept. That hardly changed the gap. DD-RSH-CAM's share of exact exchange falls from 100% at short range to 12% at long range, which is the inverse of the crystal's electronic permittivity, and is half way between at 0.4 Å.", "At each structure's end our DFT code searched for a lower electronic state, with the net spin free. The atoms were held in that search, so it can miss a state that is lower only once they have moved. For the states that count it found none more than 0.03 eV lower.", "With r²SCAN, VASP also relaxed the states that are stable or nearly so in a larger supercell, of 96 atoms whose images lie 13.9 Å apart, and corrected them likewise. That changed their energies by −0.01 eV at +1, +0.07 eV at 0 and +0.05 eV at −1. DD-RSH-CAM wasn't run in that cell, and its energies at those charges are given the same changes. Any other charge takes the change of the nearest one that was repeated without a trapped carrier. Where its own electron is spread and not trapped, that state takes the change of the one without it.", "As the Fermi level rises through the gap, the defect's charge goes from +1 to 0, then −1. (+1/0) lies 2.00 eV above the valence-band top and 0.37 eV below the conduction-band bottom. (0/−1) lies 2.19 eV above the valence-band top and 0.18 eV below the conduction-band bottom.", "Counting from the valence-band top, the study from r²SCAN's energies, in HSE06's gap of 2.3 eV, has (+1/0) at 1.68 eV; (0/−1) unsettled at 2.26 eV. That puts (+1/0) 0.59 eV below HSE06's conduction-band bottom. That study's energy at a charge of 0 isn't plain r²SCAN's, whose self-interaction tends to spread a carrier. The trapped electron's energy is taken from its orbital, as calculated in the same structure without that carrier. Not all of that study's levels are settled.", "At a charge of +1, it has 4 P at 2.38 Å, where Al had 4 P at 2.39 Å. At a charge of −1, it has 4 P at 2.51 to 2.58 Å, where Al had 4 P at 2.39 Å.", "The defect's own relaxation in DD-RSH-CAM gained 0.00 eV at +1, 0.00 eV at 0 and 0.00 eV at −1. With self-interaction taken out, the study in r²SCAN traps an electron 0.59 eV from the conduction-band bottom, at a charge of 0. Methods can differ by half an eV or more on such a carrier, even on one structure.", "At a charge of 0 the defect can capture a hole from the valence-band top, which frees 2.00 eV. The atoms then move, by 1.8 amu^½ Å in mass-weighted distance, and give 0.29 eV to phonons, so the emission peaks at 1.71 eV. Of that relaxation, 0.05 eV is the correction for the cell's size, mostly for the ions' polarisation beyond it. The motion and its forces are only those within the cell. By the forces that set off that motion, the phonons' mean energy is 38 meV, and so the Huang–Rhys factor is 7.8. That makes the band 0.25 eV wide at half its height in the cold, and 0.31 eV at 300 K. The two states' parabolas cross 2.5 eV up, which is the classical barrier to capture without light. Any error in DD-RSH-CAM's gap passes into these energies. Stiff modes rule the phonons' mean energy, so the Huang–Rhys factor is a lower bound. This hybrid's light, as it's calculated here, wasn't checked against measurement.", "The charge 0 is stable by only 0.09 eV, which is within this method's error, so it may not be stable at all."]}, "run_times": ["HSE06 single point, with a search for lower states, in our DFT code, 2 runs (48 atoms): 52 to 66 s each on 8 vCPUs (AMD EPYC).", "HSE06 relaxation, with a search for lower states, in our DFT code, 5 runs (48 atoms): 31 to 358 s each on 8 vCPUs (AMD EPYC, Intel Xeon).", "HSE06 band edges of the host in our DFT code (4 atoms): 3 s on 16 vCPUs (AMD EPYC).", "HSE06 relaxation of the host's own cell in our DFT code (4 atoms): 10 s on 8 vCPUs (Intel Xeon).", "HSE06 band edges of the host in our DFT code (4 atoms): 5 s on 8 vCPUs (AMD EPYC).", "DD-RSH-CAM single point, with a search for lower states, in our DFT code, 2 runs (48 atoms): 58 to 85 s each on 8 vCPUs (AMD EPYC).", "DD-RSH-CAM relaxation, with a search for lower states, in our DFT code, 5 runs (48 atoms): 56 to 810 s each on 8 vCPUs (AMD EPYC, Intel Xeon).", "DD-RSH-CAM band edges of the host in our DFT code (4 atoms): 5 s on 16 vCPUs (AMD EPYC).", "DD-RSH-CAM relaxation of the host's own cell in our DFT code (4 atoms): 28 s on 8 vCPUs (Intel Xeon).", "DD-RSH-CAM band edges of the host in our DFT code (4 atoms): 12 s on 8 vCPUs (Intel Xeon).", "HSE06 single point of a reference in our DFT code, 2 runs (1 to 2 atoms): 11 to 16 s each on 8 vCPUs (AMD EPYC).", "r²SCAN single point, with a search for lower states, in our DFT code, 4 runs (48 atoms): 23 to 45 s each on 8 vCPUs (AMD EPYC, Intel Xeon).", "r²SCAN single point of a reference in our DFT code, 2 runs (1 to 2 atoms): 4 to 7 s each on 8 vCPUs (AMD EPYC, Intel Xeon)."]}